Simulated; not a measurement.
{"formula": "ZrTi3As2", "space_group": "I4mm", "property": "optical response and colour of a metal", "method": {"name": "r²SCAN", "program": "dft", "known_error": "In our tests on 21 metals, its reflectance near 633 nm missed the measured one by 4 percentage points in the median, but by 19 to 28 in copper, TiN and AuAl₂, and in an earlier test by 38 in VN."}, "notes": ["The spectrum is that of independent particles, without local fields or spin–orbit coupling. The free electrons' damping isn't calculated, but taken as 0.1 eV. The transitions between bands are smeared by 0.1 eV, and their lifetimes, which would smooth peaks and dips, are left out.", "A reflectance is a flat surface's at normal incidence, and the colour is that of its mirror reflection in daylight. They and ε are means over polarisations. The film is free-standing and has that mean ε, and the sunlight is AM1.5G. The sphere is far smaller than the wavelength, and a value for a range is a mean over photon energy.", "The lowest plasmon is taken as the first energy at which ε₁ rises through zero with an ε₂ under 2, or under 5 if that zero is sharp. The strongest peak of energy loss can lie far higher. Over 8 eV ε₁ often grazes zero, so the plasmon can be many eV wide, and another zero could have counted. Its energy hasn't been tested against measurement."], "values": {"unscreened_plasma_energy_of_free_electrons_eV": 3.51, "least_unscreened_plasma_energy_over_polarisations_eV": 2.09, "polarisation_of_plasmon_and_onset": "across c", "lowest_plasmon_eV": 18.98, "interband_onset_eV": null, "reflectance_percent": {"450 nm": 46, "550 nm": 50, "633 nm": 55, "650 nm": 55}, "permittivity_at_633_nm": {"ε1": -2.0, "ε2": 19}, "interband_ε2": {"0.5 eV": 50, "0.75 eV": 34, "1 eV": 33, "1.25 eV": 34, "1.5 eV": 27, "2 eV": 18, "3 eV": 11, "5 eV": 10}, "plasmonic_quality_−ε1/ε2_at_633_nm": 0.11, "colour_CIELAB": {"L*": 76, "a*": 2, "b*": 4, "C*": 5}, "sunlight_absorbed_by_an_opaque_piece_percent": 44, "daylight_through_a_10_nm_film_percent": 28, "width_of_hyperbolic_range_eV": 0.0, "absorption_of_a_small_sphere_in_water_um2_per_um3": {"400 to 700 nm": 17, "700 to 1350 nm": 5.1}, "mean_interband_ε2_from_800_to_2500_nm": 34}, "structure": {"cell": {"a": 3.728, "c": 14.566}, "sites": [["Zr", "2a", 0, 0, 0], ["Ti", "2a", 0, 0, 0.3578], ["Ti", "4b", 0, 0.5, 0.1829], ["As", "2a", 0, 0, 0.5488], ["As", "2a", 0, 0, 0.8137]], "relaxed_in": "r²SCAN", "starting_structure": "a calculated one from the Materials Project"}, "ground_state": {"method": "r²SCAN", "program": "dft", "energy_above_hull_meV_per_atom": 20, "magnetic_order": "none"}, "notes_on_the_results": {"notes": ["The free electrons' plasma energy is 3.51 eV (4.0 across c and 2.1 along c). The plasmon is given for light polarised across c, where the crystal conducts best. That polarisation's ε₁ first rises through zero at 2.17 eV, but with an ε₂ of 14 that is too damped to count as a plasmon. The lowest zero that is sharp, or has little loss, is the plasmon at 18.98 eV.", "For light polarised across c, the ε₂ of the transitions between bands is already over 1 at 0.3 eV, the lowest energy that is looked at, so no onset is given. A clear window, in which it stays under 1 just above the plasmon, is looked for only where the plasmon lies under 5 eV.", "At 633 nm, depending on the polarisation, it reflects 54% across c and 56% along c, a contrast of 2 points.", "The absorption of a small sphere of it in water has no strong, clear peak between 0.5 and 5 eV, but rises to 42 μm² per μm³ by 5 eV. The sphere's plasmon needs ε₁ near −3.5 and a small ε₂.", "From 6.21 eV to 7.52 eV, ε₁ is negative for one polarisation and positive for another, and that is the widest of several such stretches. But to count as hyperbolic it has to be larger in size than ε₂ in both, and no such range is 0.05 eV wide. Within that stretch it comes nearest at 6.65 eV, where ε is −2.4 + 10i across c and 1.7 + 7.3i along c."]}, "run_times": {"this_property": ["r²SCAN single point with independent-particle optics (6 atoms, 576 k-points, 91 bands, k·p interpolation between the k-points): 40 s on 4 vCPUs (AMD EPYC)."]}}